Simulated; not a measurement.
{"formula": "CdAlSbSe", "space_group": "R3m", "property": "surface energy and band edges", "of": {"face": "(1 1 -2 0)", "termination": "CdAlSbSe, with CdAlSbSe at 2.16 Å beneath it as cut"}, "method": {"name": "r²SCAN+rVV10 on a slab, with HSE06 for the band edges that are marked so", "program": "dft", "known_error": "In our tests on ten faces, ionisation energies were on average 0.4 eV off in HSE06 and 0.8 in r²SCAN, and up to 1.1 and 1.7 too low (MgO), and seven faces' affinities 0.3 and 0.4 eV off on average, and up to 0.9 and 1.2; the surface energy is untested."}, "notes": ["The cut breaks 3.8 Al–Sb (2.65 Å) and 3.8 Cd–Se (2.69 Å) bonds per nm², for the two new faces together.", "The slab is bare and stoichiometric. A learned potential (PET-OMat) chose its cut and starting positions, from which r²SCAN+rVV10 relaxed it, with its middle held. A reconstruction may have been missed.", "The remaining notes are on the crystal's structure and ground state.", "Without spin–orbit coupling, a narrow gap in r²SCAN+rVV10 of a compound of Sb, Te, Hg or Tl can be too wide as well as too narrow.", "With spin–orbit coupling a gap in r²SCAN+rVV10 is usually too narrow, so it needn't be nearer the real one than the gap without."], "values": {"surface_energy_J_per_m2": 0.58, "ionisation_energy_eV": 5.22, "electron_affinity_eV": 4.33, "ionisation_energy_hse06_eV": 5.4, "electron_affinity_hse06_eV": 4.13, "gap_at_face_eV": 0.89, "tensile_surface_stress_averaged_over_directions_N_per_m": 0.4, "outer_atoms_move_out_from_slab_middle_A": {"Sb": 0.35, "Al": -0.53, "Se": 0.08, "Cd": -0.55}}, "structure": {"cell": {"a": 4.331, "c": 21.153}, "sites": [["Cd", "3a", 0, 0, 0], ["Al", "3a", 0, 0, 0.4951], ["Sb", "3a", 0, 0, 0.8693], ["Se", "3a", 0, 0, 0.3805]], "relaxed_in": "r²SCAN+rVV10", "starting_structure": "a calculated one, made by putting other elements into a structure from the Materials Project or the Crystallography Open Database and relaxing it with the learned potential PET-OMat", "slab": {"atoms": 40, "thickness_A": 21.7, "surface_cell": {"a": 7.48, "b": 7.5, "gamma": 109.5}}}, "ground_state": {"method": "r²SCAN+rVV10", "program": "dft", "energy_above_hull_meV_per_atom": 0, "magnetic_order": "none"}, "notes_on_the_results": {"notes": ["The values leave out spin–orbit coupling, which takes the crystal's gap from 0.89 to 0.70 eV, and can move both band edges."]}, "run_times": {"this_property": ["The learned potential PET-OMat, first guess at the structure, which DFT may not use (4 atoms): 16 s on 4 vCPUs (AMD EPYC).", "The learned potential PET-OMat, screening and relaxations of candidate slabs, 4 runs (at most 128 atoms): from 40 s (1 face) to 3.2 min (12 faces) on 16 vCPUs, summing to 5.9 min.", "r²SCAN+rVV10 relaxation in a fixed cell, 4 runs (cell with vacuum): from 22 s (16 atoms, 18 k-points, 5 steps) to 54 s (24 atoms, 18 k-points, 6 steps) on 16 vCPUs (AMD EPYC), summing to 2.6 min.", "r²SCAN+rVV10 single point, 12 runs (cell with vacuum): from 18 s (16 atoms, 28 k-points) to 2.0 min (24 atoms, 104 k-points) on 16 vCPUs (AMD EPYC), summing to 10 min.", "r²SCAN+rVV10 single point, 7 runs: from 14 s (4 atoms, 252 k-points) to 3.5 min (4 atoms, 1,872 k-points) on 4 vCPUs, summing to 9.4 min.", "r²SCAN+rVV10 single point with band energies, 2 runs (cell with vacuum): 77 s (40 atoms, 16 k-points, bands at 20 k-points) and 1.9 min (24 atoms, 28 k-points, bands at 35 k-points) on 16 vCPUs (AMD EPYC).", "r²SCAN+rVV10 single point with band energies (4 atoms, 196 k-points, bands at 1 k-point): 16 s on 4 vCPUs (Intel Xeon).", "HSE06 single point with band energies (4 atoms, 196 k-points, bands at 1 k-point): 25 s on 16 vCPUs (AMD EPYC).", "HSE06 single point, 2 runs (cell with vacuum): 6.4 min (16 atoms, 16 k-points) and 9.4 min (28 atoms, 9 k-points) on 16 vCPUs (AMD EPYC).", "Together these used 11 vCPU-hours.", "These runs were for 5 cuts of its faces together."]}}